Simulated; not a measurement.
{"step": "H2* → 2 H*", "covered_by": "(CH3)3CN*, 3 in the cell, or 1.7 a nm²", "face": "Mo(110)", "about": "Part of a network of reactions for the thermal atomic layer deposition of Mo on itself. The slab was cut from the crystal at rev-vdW-DF2's lattice (a = 3.149 Å), and is 6.7 Å thick, with its lowest 50% of atoms held. In rev-vdW-DF2's tests of this slab with Cl, CO and an adatom, a finer k-mesh than the energies' moved an energy of adsorption by up to 0.03 eV (1.5%), a wider cell (where the site was the same) by 0.02 eV (0.8%), and more held layers by 0.02 eV (0.9%), where the percentages are of those energies' mean size. ", "method": "Plane-wave PAW DFT in our DFT code. rev-vdW-DF2 made the structures and vibrations, from starts that learned potentials proposed, and r²SCAN+rVV10, optB88-vdW and RPBE are single points on those structures. optB88-vdW is close kin to rev-vdW-DF2, so their agreement shows little. RPBE has no dispersion, so it binds large fragments too weakly, to the slab and to each other. A star marks what is adsorbed. Energies are electronic, with no zero-point energy unless they say so. PET-MAD ran with D3 dispersion. The slab is Mo100, with its lowest 50 atoms held, in a cell of 1.75 nm² by 25 Å, with a dipole correction. Its k-mesh is 2×2 shifted for structures and 3×3 for energies, which are extrapolated from a Gaussian smearing of 0.2 eV. Each energy had a search for lower electronic states. rev-vdW-DF2's also tested for a magnet, and the other methods have spin only where it found one. In a bond or a structure the slab's atoms are marked (s) and the layer's (l), and z is from the slab's highest atom under the layer alone. Atoms count as bonded within 1.22 times the sum of their covalent radii plus 0.1 Å, and hollows of different stacking aren't told apart. Wavenumbers are with the slab held still, so by the reduced mass the stretch of a bond to one of its atoms is too low, by up to about half where that atom is much the lighter. The layer is held still too, so the stretch of a heavy atom's bond to one of its light atoms can be several times too low. The layer's copies are spectators, and whatever the equation names is added to them. Every structure has that same count, which stay whole on the slab but are arranged anew, and its energy is taken against the layer alone, as its own search arranged it, which needn't be the lowest way. What is added can squeeze the spectators into the rest of a small cell, which can cost more than on a wide face at this coverage. Only a metal atom that is added, bare or in a complex, may bond to spectators, and not if one of its ligands is their like. Any other bond to one counts as another species, and so as another step. Whether such a layer would form, or last at a process's temperature, isn't tested here. Each reactant and product is at its lowest found, in a cell of its own with the whole layer. But H2* was sought by landing the free molecule, so a lower form may lie behind a barrier. A path may pass through such a form, and the values still count from the given one.", "the_layer_alone_in_rev-vdW-DF2": {"copies_by_their_bonds": {"N to 3 Mo": 3}}, "search": "The learned potential PET-MAD began 18 scans and 40 guesses with the bonds half made, tried tops in 112 further arrangements of the spectators, and refined the lowest. DFT tried 3 of its lowest paths, and a lower one may exist. Moves between sites, of the spectators too, are taken to be faster than the step.", "known_errors": ["Against 15 barriers of small molecules on Ru, Rh, Ir and NiAl, derived from measurements (three are those of functionals that match molecular beams, one of them RPBE), the mean absolute error was 0.41 eV (46% of the mean size) in rev-vdW-DF2, 0.50 (55%) in r²SCAN+rVV10, 0.35 (39%) in optB88-vdW and 0.16 (18%) in RPBE. On average rev-vdW-DF2 put the 7 from the gas 0.56 eV (77%) too low, the 5 splittings on the surface 0.29 eV (31%) too low and the 3 recombinations 0.28 eV (22%) too high. In rev-vdW-DF2, 29 differences between them of over 0.2 eV (0.87 on average) were 58% off, and 86% had the right sign. So rev-vdW-DF2 missed our pass mark (0.2 eV and 25%, with differences under 50% off and 85% right in sign). RPBE met it. Trends between faces are barely tested. No measured case had a halogen, a precursor or a large ligand, or was on Mo or a silicide.", "That check is of clean faces. Among spectators only two values were checked, water's binding among O on Ru and CO's barrier to burning among O on Rh (with 0.44 of a layer, against the measured 0.5), and the mean absolute error was 0.18 eV (20% of the mean size) in rev-vdW-DF2, 0.33 (37%) in r²SCAN+rVV10, 0.18 (21%) in optB88-vdW and 0.27 (30%) in RPBE. These are too few for a pass.", "A lower arrangement may exist. A fragment that is no step's reactant has seldom had such a start.", "Of 161 random states and tops on covered faces, a search twice as long from another seed found one lower by over 0.1 eV for 29 (18%), by 1.12 eV at most, and only a higher one for 25. It found one for 1 of the 2 that had none.", "In 14 random cases with no spin in the narrower cells, VASP's r²SCAN+rVV10 gave the saddles' heights over their two ends within 0.008 eV of this program's on average (1.0% of their mean size), and 0.04 eV at worst."], "outcome": "The top is a saddle that was converged on DFT's forces, with a negative curvature along its mode. DFT relaxations from its two sides gave the structures before and after it. Those could stop at 0.05 eV/Å, so either may be a shelf and no true minimum.", "top_above_the_reactants_eV": {"covered": {"rev-vdW-DF2": 0.07, "r²SCAN+rVV10": 0.05, "optB88-vdW": 0.08, "RPBE": 0.09, "range": "0.04 eV, of values near zero (0.03 eV without RPBE)"}, "clean": {"rev-vdW-DF2": 0.07, "r²SCAN+rVV10": 0.05, "optB88-vdW": 0.09, "RPBE": 0.07}}, "top_above_the_free_molecule_eV": {"covered": {"rev-vdW-DF2": -0.32, "r²SCAN+rVV10": -0.43, "optB88-vdW": -0.26, "RPBE": -0.08, "range": "0.35 eV, 128% of their mean size (0.17 eV without RPBE)", "signs": "agree"}, "clean": {"rev-vdW-DF2": -0.33, "r²SCAN+rVV10": -0.45, "optB88-vdW": -0.27, "RPBE": -0.14}}, "top_above_the_products_eV": {"covered": {"rev-vdW-DF2": 1.21, "r²SCAN+rVV10": 1.32, "optB88-vdW": 1.19, "RPBE": 1.18, "range": "0.14 eV, 11% of their mean size (0.13 eV without RPBE)"}, "clean": {"rev-vdW-DF2": 1.08, "r²SCAN+rVV10": 1.18, "optB88-vdW": 1.08, "RPBE": 1.02}}, "reaction_energy_eV": {"covered": {"rev-vdW-DF2": -1.14, "r²SCAN+rVV10": -1.27, "optB88-vdW": -1.11, "RPBE": -1.08, "range": "0.19 eV, 17% of their mean size (0.16 eV without RPBE)", "signs": "agree"}, "clean": {"rev-vdW-DF2": -1.01, "r²SCAN+rVV10": -1.13, "optB88-vdW": -0.99, "RPBE": -0.95}}, "rise_of_the_top_from_the_clean_face_eV": {"rev-vdW-DF2": 0.01, "r²SCAN+rVV10": 0.02, "optB88-vdW": 0.01, "RPBE": 0.05, "range": "0.04 eV, of values near zero (0.01 eV without RPBE)", "signs": "too near zero to tell"}, "entrance": "PET-MAD pressed the molecule through the layer onto the slab and lifted it off in several ways, and DFT relaxed only the highest point of the lowest one or two, with the height of its centre held and springs that keep its bonds from stretching far, which can raise it. A point whose layer then moved by over 0.8 Å is passed over, so the easiest way in may be lower. It lay 6.1 Å from the slab, and at -0.03 eV against the free molecule in rev-vdW-DF2. So no clear barrier over the gas was seen, but the potential may hide one further in.", "rates": {"about": "By transition-state theory, at kT/h over the highest in free energy of the top and the two sides, with no tunnelling, diffusion or count of equivalent paths. Where two fragments meet, a constant is per site, and is to be multiplied by both coverages. The adsorbate's atoms vibrate harmonically on a rigid slab, with imaginary modes and those under 50 cm⁻¹ raised to that, which understates the entropy of what is loosely bound. They leave out the layer's own vibrations and the entropy of its arrangements.", "°C": [200, 300, 400], "forward": "In every method its free energy only falls, so it's at the theory's ceiling of kT/h, about 1e13 per s.", "backward": {"rev-vdW-DF2_zero_point_change_to_the_top_eV": -0.08, "rev-vdW-DF2_prefactor_over_the_top_at_300_°C_per_s": "1.4e+14", "log10_rate_constant_per_s": {"rev-vdW-DF2": [1.5, 3.8, 5.4], "r²SCAN+rVV10": [0.1, 2.7, 4.5], "optB88-vdW": [1.8, 4.0, 5.6], "RPBE": [2.1, 4.3, 5.8], "range": [2.0, 1.6, 1.3], "range_without_RPBE": [1.7, 1.3, 1.1]}}, "from_the_gas": {"about": "Of an ideal gas that is trapped at every collision, and then either leaves or takes this step, on 15 sites a nm². It assumes a free way to where the path begins, which may be a ready hole in the layer, so the real chance may be orders of magnitude lower.", "collisions_per_site_and_s_at_10_Pa": [57000.0, 52000.0, 48000.0], "log10_chance_per_collision_if_the_way_in_is_free": {"rev-vdW-DF2": [0.0, 0.0, 0.0], "r²SCAN+rVV10": [0.0, 0.0, 0.0], "optB88-vdW": [0.0, 0.0, 0.0], "RPBE": [-0.2, -0.3, -0.3], "range": [0.2, 0.3, 0.3], "range_without_RPBE": [0.0, 0.0, 0.0]}}}, "in_rev-vdW-DF2": {"apart": {"H2*": "H to 1 Mo (×2)", "H*": "H to 3 Mo"}, "along_the_path": {"before": {"eV_against_the_top_on_the_structures_mesh": -0.06, "parting_H1–H2_Å": 0.87, "bonded": "H to 1 Mo (×2)"}, "top": {"eV_against_the_top_on_the_structures_mesh": 0.0, "parting_H1–H2_Å": 1.07, "bonded": "H to 1 Mo (×2)"}, "after": {"eV_against_the_top_on_the_structures_mesh": -1.1, "parting_H1–H2_Å": 2.75, "bonded": "H to 3 Mo (×2)"}}, "at_the_top": {"bonds_to_the_slab_Å": {"H1–Mo(s)": [1.81], "H2–Mo(s)": [1.81]}, "bader_charge_e": -0.34, "bader_charges_e": {"H1": -0.17, "H2": -0.16}, "work_function_eV": {"the_layer_alone": 3.92, "with_it": 3.9}, "wavenumbers_cm-1": "824i 11 340 425 1621 1715", "to_the_nearest_spectators_Å": ["H2–H(l) 2.44", "H2–H(l) 2.87", "H1–H(l) 3.84"], "structure_Å": "H1 0.00 0.00 1.70; H2 -0.94 0.50 1.68; Mo(s) -0.24 0.60 0.01; H(l) -1.68 -1.48 2.88; H(l) -3.60 0.71 2.72; H(l) 3.43 -1.16 2.99"}}, "notes": ["Some of the clean face's values are from a cell of another width."], "doubts": ["Some of these results are doubtful; see the notes after them."], "notes_on_the_results": {"doubts": ["On PET-MAD 17 of 40 starts of H2* on the clean face broke up, so it may split as it lands. Its state is only the lowest that stayed whole."]}, "run_times": ["a search for a fragment's layers with the learned potential PET-MAD (226 atoms): 4,236 s on 16 vCPUs (AMD EPYC).", "anneals by molecular dynamics, and relaxations with a learned potential, and not DFT (142 atoms): 165 s on one shared H100.", "relaxations with a learned potential, and not DFT (142 atoms): 2 s on one shared H100.", "rev-vdW-DF2 relaxation of a slab in our DFT code, 4 runs (142 atoms): 279 to 338 s each on 16 vCPUs (AMD EPYC).", "rev-vdW-DF2 single point on a slab in our DFT code, with a search for lower electronic states, 3 runs (142 to 144 atoms): 83 to 881 s each on 16 vCPUs (AMD EPYC).", "a search for a fragment's poses with the learned potential PET-MAD (102 atoms): 205 s on 16 vCPUs (AMD EPYC).", "a search for a step's saddles with the learned potential PET-MAD, 2 runs (102 to 144 atoms): 354 to 1,988 s each on 16 vCPUs (AMD EPYC).", "a search for a fragment's poses among spectators with the learned potential PET-MAD (144 atoms): 804 s on 16 vCPUs (AMD EPYC).", "rev-vdW-DF2 search for a saddle and its ends in our DFT code, with the learned potential PET-MAD choosing the steps (144 atoms): 3,532 s on 16 vCPUs (Intel Xeon).", "r²SCAN+rVV10 single point on a slab in our DFT code, with a search for lower electronic states, 2 runs (142 to 144 atoms): 296 to 303 s each on 16 vCPUs (AMD EPYC).", "optB88-vdW single point on a slab in our DFT code, with a search for lower electronic states, 2 runs (142 to 144 atoms): 107 to 114 s each on 16 vCPUs (AMD EPYC).", "RPBE single point on a slab in our DFT code, with a search for lower electronic states, 2 runs (142 to 144 atoms): 88 to 97 s each on 16 vCPUs (AMD EPYC).", "rev-vdW-DF2 force constants of an adsorbate by finite differences in our DFT code (144 atoms): 1,165 s on 16 vCPUs (Intel Xeon)."]}